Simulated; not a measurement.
{"formula": "MnTiV4O12", "space_group": "C2", "property": "Bader charges", "method": {"name": "r²SCAN+U (U = 1.7 eV on Mn, 1.4 eV on Ti and 1 eV on V), with Bader's analysis of the density", "program": "our DFT code", "known_error": "In our tests on over 100 crystals, our DFT code's and VASP's mean charges of an element differed by 0.01 e in the median, and by about 0.3 e at most, in perchlorates, where our DFT code's match a calculation with all the electrons."}, "notes": ["Sites are numbered by element in the order of the structure's list, and are given only where an element's atoms differ by 0.05 e or more.", "A Bader charge is not an oxidation state: in a salt it's usually smaller, and in an alloy it also counts how the atoms share the space.", "Our own script averages the atoms' charges, and gives any maximum of the density on a bond between two like atoms of a non-metal or metalloid to those atoms.", "The remaining notes are on the crystal's structure and ground state.", "In our tests on oxides, the gap in r²SCAN with a U missed measured ones by 0.5 eV on average, and was about as often too wide as too narrow.", "r²SCAN+U can choose the wrong magnetic order, or give one to a crystal that really has none."], "caution": "The crystal's structure or ground state is in some doubt; see the notes after the results.", "structure": {"cell": {"a": 10.503, "b": 8.955, "c": 5.562, "beta": 107.85}, "sites": [["Mn", "2a", 0, -0.0131, 0], ["Ti", "2b", 0, 0.1646, 0.5], ["V", "4c", 0.2193, 0.6828, 0.0512], ["V", "4c", 0.2197, 0.4779, 0.5696], ["O", "4c", 0.1051, 0.0189, 0.3983], ["O", "4c", 0.1082, 0.1595, 0.8615], ["O", "4c", 0.1272, 0.3224, 0.4703], ["O", "4c", 0.162, 0.5841, 0.2539], ["O", "4c", 0.1545, 0.6196, 0.7461], ["O", "4c", 0.1835, 0.8696, 1.0763]], "relaxed_in": "r²SCAN+U (U = 1.7 eV on Mn, 1.4 eV on Ti and 1 eV on V)", "starting_structure": "a calculated one from the Materials Project"}, "values": {"mean_charges_e": {"Mn": 1.61, "Ti": 2.43, "V": 2.26, "O": -1.09}, "charges_of_unlike_sites_e": {"V1": 2.31, "V2": 2.21, "O1": -1.17, "O2": -1.13, "O3": -1.05, "O4": -1.01, "O5": -1.03, "O6": -1.14}, "mean_basin_volumes_Å3": {"Mn": 10.8, "Ti": 6.8, "V": 7.7, "O": 16.1}}, "ground_state": {"method": "r²SCAN+U", "program": "our DFT code", "energy_above_hull_meV_per_atom": 58, "magnetic_order": "antiferromagnetic", "kind_of_order_is_decided_in_this_method": false}, "notes_on_the_results": {"notes": ["The basins leave out 3% of the cell, where the density is under 0.001 electrons per bohr³.", "The remaining notes are on the crystal's structure and ground state.", "The crystal's relaxation moved far from the starting structure.", "The magnetic order is undecided, since the lowest states are too close to rank with confidence.", "The gap depends on the order: in r²SCAN+U and on the same k-points, another state, with a net moment of 7.0 μB per formula unit, has a gap that is 0.27 eV narrower."]}, "run_times": {"this_property": ["Our DFT code, r²SCAN+U single point with Bader charges (36 atoms, 84 k-points, spin-polarised): 2.1 min on 16 vCPUs (AMD EPYC)."]}}